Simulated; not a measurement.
{"formula": "Tl2Al2Sb2O7", "space_group": "P-3m1", "property": "spin–orbit splittings at the band edges", "method": {"name": "r²SCAN with spin–orbit coupling", "program": "dft", "known_error": "In our tests on 11 semiconductors with no atom heavier than tellurium, r²SCAN's split-off energies were typically 5% under the measured ones (in Carrier and Wei, arXiv:cond-mat/0403409), while its gaps are usually too narrow, and its spin splittings have had only one test against measurement (Sakano et al., arXiv:1205.3005)."}, "notes": ["The bands, and so the gap, were made self-consistent with spin–orbit coupling, with no atom moved.", "The crystal has an inversion, which with time reversal keeps every level twofold, so no band's spins are split.", "Coordinates of k are in the reciprocal axes of the conventional cell.", "The remaining notes are on the crystal's structure and ground state.", "The gap in r²SCAN is typically 20 to 30% too narrow, by our tests."], "structure": {"cell": {"a": 5.686, "c": 8.345}, "sites": [["Tl", "2d", "1/3", "2/3", 0.4082], ["Al", "2c", 0, 0, 0.205], ["Sb", "2d", "1/3", "2/3", 0.8481], ["O", "1a", 0, 0, 0], ["O", "6i", 0.168, 0.832, 0.7193]], "relaxed_in": "r²SCAN", "starting_structure": "a calculated one, made by putting other elements into a structure from the Materials Project or the Crystallography Open Database and relaxing it with the learned potential PET-OMat"}, "values": {"r²SCAN_gap_without_the_coupling_eV": 3.42, "r²SCAN_gap_with_the_coupling_eV": 3.35, "valence_top_at": "near k = (0, 0.38, 0.33)", "conduction_bottom_at": "K", "valence_spin_splitting_meV": 0, "valence_spin_splitting_coefficient_α_eV_Å": 0, "conduction_spin_splitting_meV": 0, "conduction_spin_splitting_coefficient_α_eV_Å": 0}, "ground_state": {"method": "r²SCAN", "program": "dft", "energy_above_hull_meV_per_atom": 12, "magnetic_order": "none"}, "notes_on_the_results": {"notes": ["Without the coupling, neither edge is a threefold level that lies clear of the other bands, so no split-off energy is given."]}, "run_times": {"this_property": ["r²SCAN+SOC single point with band energies (13 atoms, 48 k-points, with a search for the band edges over many further k-points): 8 s on 16 vCPUs (Intel Xeon)."]}}